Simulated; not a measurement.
{"material": "amorphous Be₀.₈Al₀.₂O₁.₁ on Si", "family": "amorphous insulators on silicon, germanium and other cubic channels", "design": {"channel": "Si", "host": "Be", "guest": "Al", "share": 0.2, "nitrogen": 0}, "what": "one cell of amorphous Be₀.₈Al₀.₂O₁.₁", "formula": "Al14Be56O77", "method": "Quenched from the melt with the learned potential PET-MAD, which also gave the vibrations, and relaxed with its cell in r²SCAN (our DFT code). The gap with vibrations is from one snapshot, so its difference from the gap at rest is noisy. A gap is at Γ. It passes over one filled level for every 20 anions, and up to as many empty ones that are spread over fewer than ten atoms. The optical permittivity is from r²SCAN in VASP.", "check_against_measurements": {"summary": "This method failed its check, against internal photoemission from one group on 12 channels and photoemission from seven groups on silicon. Between channels, a change in the insulator's conduction edge over the channel's valence edge was 0.68 eV off (root mean square), where 0.5 was allowed and predicting no change gives 0.70. A change of insulator was 0.69 eV off for electrons, against 0.64, and 0.87 for holes, against 0.92. Without silica, both were about twice as far off as predicting no change. Against internal photoemission, the conduction edges of insulators other than silica lay 0.5 eV too low on silicon, on average, and 0.5 eV too high on germanium. Barriers for holes were 0.7 eV too high on average, and Al₂O₃'s and HfO₂'s on silicon 0.9 to 2.3 eV too high. Nine of the alloy channels weren't compared, SiGe among them. The channel's gap, which the barrier for electrons subtracts, is unchecked, as are the density, the permittivity and the bonds.", "properties": {}}, "caveats": ["By our own rule, a cell is partly crystallised if its cations' strongest Bragg peak is over half a perfect crystal's. Glassy ones have 0.15 to 0.4 of it, and some lie between.", "The hybrid's gaps of these glasses can miss those of real films by about 2 eV either way. Silica's is 9.9 eV against a measured 8.9 (Afanas'ev and Stesmans, 2000)."], "quench_ps": 15.0, "partly_crystallised": false, "density_g_cm3": 2.47, "optical_permittivity_zz": 2.624, "gap_ev": {"r2scan": 5.059, "hse06": 6.194, "dielectric_dependent_pbe0": 8.258, "dielectric_dependent_pbe0_with_vibrations": 7.944}, "cations": {"Al": {"anions_around": 4.143, "median_bond_angstrom": 1.776}, "Be": {"anions_around": 3.464, "median_bond_angstrom": 1.596}}, "largest_force_left_ev_angstrom": 0.06, "structure_from_learned_potential": {"lattice_angstrom": [[11.232, 0.0, 0.0], [0.0, 11.232, 0.0], [0.0, 0.0, 11.232]], "sites_fractional": [["Be", 0.0568, 0.5312, 0.1539], ["Be", 0.2629, 0.9699, 0.5811], ["O", 0.1552, 0.5968, 0.4964], ["O", 0.6161, 0.9468, 0.6106], ["O", 0.5773, 0.5136, 0.9566], ["O", 0.0742, 0.8424, 0.126], ["O", 0.9413, 0.6939, 0.8788], ["O", 0.1753, 0.983, 0.6828], ["O", 0.5864, 0.902, 0.8276], ["Be", 0.0607, 0.1427, 0.32], ["Be", 0.9861, 0.2094, 0.8018], ["Al", 0.1158, 0.9222, 0.3741], ["O", 0.6734, 0.3251, 0.8638], ["Al", 0.9181, 0.3753, 0.9762], ["Be", 0.9148, 0.6295, 0.0003], ["Be", 0.2801, 0.8021, 0.7706], ["O", 0.2687, 0.4472, 0.3582], ["O", 0.2707, 0.1873, 0.7059], ["O", 0.3942, 0.0262, 0.5878], ["Be", 0.7366, 0.3159, 0.3136], ["O", 0.8087, 0.9072, 0.8949], ["O", 0.1154, 0.5413, 0.881], ["Be", 0.9885, 0.7763, 0.2189], ["O", 0.7669, 0.1827, 0.297], ["Be", 0.8816, 0.6071, 0.7784], ["Be", 0.843, 0.3677, 0.5324], ["O", 0.6777, 0.9501, 0.3154], ["O", 0.8175, 0.3212, 0.658], ["Al", 0.2288, 0.5324, 0.9863], ["Be", 0.3719, 0.7761, 0.0082], ["Al", 0.7067, 0.4002, 0.7321], ["O", 0.0185, 0.0381, 0.4244], ["O", 0.1651, 0.029, 0.2587], ["Be", 0.4537, 0.0839, 0.4688], ["Be", 0.9232, 0.8381, 0.8805], ["Be", 0.4827, 0.61, 0.9007], ["Be", 0.0804, 0.8817, 0.7244], ["Be", 0.9818, 0.3488, 0.2043], ["O", 0.9608, 0.8954, 0.6341], ["Al", 0.8124, 0.545, 0.1777], ["O", 0.3467, 0.5671, 0.8839], ["Be", 0.5572, 0.7918, 0.1101], ["Be", 0.8689, 0.7935, 0.6124], ["Be", 0.7936, 0.0382, 0.8831], ["O", 0.8718, 0.8237, 0.2771], ["Be", 0.6738, 0.0544, 0.5493], ["Be", 0.3823, 0.2359, 0.8362], ["Be", 0.5735, 0.3745, 0.9468], ["O", 0.4716, 0.8509, 0.46], ["Be", 0.5347, 0.2463, 0.1547], ["Be", 0.916, 0.4729, 0.3547], ["O", 0.8036, 0.0888, 0.5823], ["Be", 0.5647, 0.0442, 0.8557], ["O", 0.7012, 0.7408, 0.424], ["Be", 0.69, 0.8421, 0.9404], ["Be", 0.2852, 0.3184, 0.6684], ["Be", 0.1753, 0.7488, 0.1222], ["Be", 0.0776, 0.654, 0.8047], ["O", 0.0484, 0.4528, 0.2886], ["O", 0.4456, 0.5239, 0.191], ["Be", 0.4811, 0.9056, 0.5876], ["O", 0.8466, 0.1523, 0.8204], ["O", 0.235, 0.8961, 0.4718], ["O", 0.4879, 0.6976, 0.0248], ["Be", 0.6614, 0.0271, 0.0786], ["O", 0.1963, 0.43, 0.6933], ["Be", 0.6834, 0.6817, 0.7821], ["O", 0.0219, 0.4114, 0.0836], ["Be", 0.7912, 0.9255, 0.235], ["Be", 0.1936, 0.152, 0.9566], ["O", 0.6719, 0.0902, 0.9369], ["O", 0.0071, 0.1591, 0.66], ["O", 0.1618, 0.2379, 0.3551], ["O", 0.5347, 0.6755, 0.7796], ["O", 0.4, 0.8086, 0.6752], ["Be", 0.7028, 0.6104, 0.4011], ["O", 0.0969, 0.1392, 0.8553], ["Be", 0.1506, 0.3752, 0.3464], ["O", 0.1659, 0.6115, 0.1097], ["Be", 0.6709, 0.8793, 0.7126], ["Be", 0.3434, 0.8225, 0.429], ["O", 0.1565, 0.0416, 0.0282], ["O", 0.8054, 0.0191, 0.131], ["O", 0.7556, 0.7707, 0.6951], ["Be", 0.3775, 0.742, 0.2352], ["O", 0.2766, 0.4125, 0.0701], ["Al", 0.6333, 0.1012, 0.3108], ["O", 0.5917, 0.4195, 0.6279], ["O", 0.5937, 0.5278, 0.4137], ["O", 0.9883, 0.2064, 0.2178], ["Be", 0.321, 0.489, 0.7664], ["O", 0.3591, 0.2609, 0.1989], ["O", 0.6582, 0.5703, 0.1684], ["O", 0.3056, 0.7905, 0.1251], ["O", 0.9115, 0.7064, 0.5142], ["O", 0.356, 0.8245, 0.8839], ["O", 0.1549, 0.7547, 0.7464], ["O", 0.5125, 0.775, 0.2381], ["O", 0.0845, 0.7707, 0.3347], ["Be", 0.7106, 0.5671, 0.9325], ["O", 0.4678, 0.1234, 0.8006], ["Be", 0.538, 0.5759, 0.0854], ["O", 0.9429, 0.4517, 0.4916], ["Be", 0.145, 0.118, 0.7185], ["O", 0.8434, 0.3975, 0.241], ["Be", 0.3819, 0.1054, 0.6982], ["Al", 0.3307, 0.4216, 0.2162], ["Be", 0.3588, 0.295, 0.0487], ["O", 0.5869, 0.1184, 0.4625], ["O", 0.4006, 0.3654, 0.7714], ["O", 0.8278, 0.5134, 0.0006], ["O", 0.8296, 0.2534, 0.0288], ["Al", 0.5725, 0.4814, 0.2679], ["O", 0.3593, 0.3559, 0.5536], ["O", 0.708, 0.7044, 0.9227], ["O", 0.3786, 0.5583, 0.6377], ["O", 0.8287, 0.5898, 0.3367], ["O", 0.311, 0.7142, 0.3524], ["Be", 0.8443, 0.1854, 0.677], ["O", 0.3046, 0.2205, 0.948], ["Be", 0.1355, 0.9664, 0.135], ["O", 0.3887, 0.0775, 0.357], ["Al", 0.2752, 0.4897, 0.5259], ["O", 0.5807, 0.115, 0.1624], ["Be", 0.4546, 0.4095, 0.6442], ["O", 0.5998, 0.3311, 0.2548], ["Al", 0.2806, 0.1541, 0.2883], ["Al", 0.8477, 0.1649, 0.1638], ["Al", 0.591, 0.8299, 0.3632], ["O", 0.9931, 0.5702, 0.7055], ["O", 0.5, 0.3057, 0.0333], ["O", 0.9869, 0.3494, 0.8368], ["Al", 0.0051, 0.5853, 0.5486], ["Be", 0.475, 0.8165, 0.8072], ["O", 0.9431, 0.6369, 0.1379], ["Be", 0.4407, 0.6724, 0.6763], ["Be", 0.842, 0.7341, 0.3863], ["Be", 0.1803, 0.6866, 0.39], ["O", 0.6307, 0.8893, 0.0594], ["Al", 0.9535, 0.0383, 0.5687], ["Be", 0.7448, 0.2161, 0.9166], ["O", 0.0333, 0.9089, 0.8572], ["Be", 0.6308, 0.4225, 0.4969], ["Be", 0.0777, 0.4491, 0.7791], ["Be", 0.0824, 0.0135, 0.9171], ["O", 0.7545, 0.5473, 0.7795], ["O", 0.738, 0.3584, 0.4476]]}, "structure_after_r2scan": {"lattice_angstrom": [[11.188, 0.042, 0.169], [0.042, 11.158, 0.228], [0.169, 0.228, 11.396]], "sites_fractional": [["Be", 0.0491, 0.5345, 0.1406], ["Be", 0.27, 0.9711, 0.588], ["O", 0.152, 0.5975, 0.4967], ["O", 0.6182, 0.9465, 0.6083], ["O", 0.5752, 0.5128, 0.959], ["O", 0.0757, 0.8483, 0.1355], ["O", 0.9414, 0.6905, 0.8709], ["O", 0.181, 0.9815, 0.6894], ["O", 0.5863, 0.9043, 0.827], ["Be", 0.056, 0.1483, 0.3217], ["Be", 0.9868, 0.2075, 0.803], ["Al", 0.1245, 0.9322, 0.3848], ["O", 0.6729, 0.3258, 0.8634], ["Al", 0.9205, 0.3737, 0.9731], ["Be", 0.9046, 0.6259, 0.9921], ["Be", 0.2799, 0.8056, 0.7746], ["O", 0.2635, 0.4472, 0.3588], ["O", 0.2687, 0.188, 0.6995], ["O", 0.3989, 0.031, 0.5919], ["Be", 0.738, 0.3089, 0.3125], ["O", 0.8089, 0.9051, 0.8936], ["O", 0.1187, 0.5341, 0.873], ["Be", 0.9972, 0.8022, 0.241], ["O", 0.7661, 0.1754, 0.293], ["Be", 0.8814, 0.6052, 0.7759], ["Be", 0.8433, 0.3625, 0.529], ["O", 0.672, 0.9485, 0.3152], ["O", 0.8194, 0.3219, 0.6571], ["Al", 0.2256, 0.5307, 0.9807], ["Be", 0.3717, 0.7791, 0.0108], ["Al", 0.7087, 0.4024, 0.7306], ["O", 0.0204, 0.0443, 0.4279], ["O", 0.1754, 0.029, 0.2603], ["Be", 0.4561, 0.0938, 0.4738], ["Be", 0.9236, 0.8354, 0.8774], ["Be", 0.4813, 0.6096, 0.901], ["Be", 0.0841, 0.8802, 0.7279], ["Be", 0.9817, 0.3481, 0.1995], ["O", 0.9675, 0.8916, 0.6353], ["Al", 0.8095, 0.5426, 0.1769], ["O", 0.3477, 0.5666, 0.8805], ["Be", 0.5552, 0.7886, 0.1119], ["Be", 0.872, 0.7932, 0.6117], ["Be", 0.7933, 0.037, 0.8858], ["O", 0.87, 0.8261, 0.2841], ["Be", 0.6767, 0.0582, 0.5488], ["Be", 0.3933, 0.2418, 0.8445], ["Be", 0.5753, 0.3745, 0.9488], ["O", 0.4719, 0.85, 0.4652], ["Be", 0.5289, 0.2431, 0.1542], ["Be", 0.916, 0.4716, 0.3507], ["O", 0.8051, 0.0904, 0.5883], ["Be", 0.5645, 0.0447, 0.858], ["O", 0.6937, 0.7315, 0.4219], ["Be", 0.6898, 0.8392, 0.9403], ["Be", 0.2906, 0.32, 0.6685], ["Be", 0.1724, 0.7512, 0.1167], ["Be", 0.0781, 0.6509, 0.8021], ["O", 0.0454, 0.452, 0.2801], ["O", 0.444, 0.52, 0.191], ["Be", 0.484, 0.908, 0.5877], ["O", 0.8475, 0.1521, 0.8222], ["O", 0.2394, 0.9012, 0.4813], ["O", 0.4862, 0.6981, 0.0266], ["Be", 0.6597, 0.0246, 0.0795], ["O", 0.1976, 0.431, 0.6839], ["Be", 0.6842, 0.6829, 0.7824], ["O", 0.0219, 0.4096, 0.0775], ["Be", 0.7874, 0.9256, 0.2368], ["Be", 0.1946, 0.1517, 0.9526], ["O", 0.6699, 0.0893, 0.9375], ["O", 0.0085, 0.1567, 0.6619], ["O", 0.1575, 0.2392, 0.353], ["O", 0.5354, 0.678, 0.7808], ["O", 0.4006, 0.813, 0.6798], ["Be", 0.6983, 0.6028, 0.3944], ["O", 0.0985, 0.1362, 0.8552], ["Be", 0.1448, 0.3786, 0.3472], ["O", 0.1599, 0.6169, 0.0946], ["Be", 0.6722, 0.8825, 0.7121], ["Be", 0.3446, 0.8238, 0.436], ["O", 0.1626, 0.0376, 0.0261], ["O", 0.804, 0.0164, 0.1293], ["O", 0.7583, 0.7743, 0.6962], ["Be", 0.3732, 0.749, 0.2385], ["O", 0.2754, 0.4158, 0.0731], ["Al", 0.627, 0.1015, 0.3096], ["O", 0.5969, 0.4199, 0.6262], ["O", 0.592, 0.5165, 0.4085], ["O", 0.9875, 0.2038, 0.2151], ["Be", 0.3238, 0.4934, 0.7643], ["O", 0.359, 0.2606, 0.1985], ["O", 0.6558, 0.5684, 0.1666], ["O", 0.3032, 0.7936, 0.1274], ["O", 0.9052, 0.7045, 0.5136], ["O", 0.3532, 0.8261, 0.8863], ["O", 0.1581, 0.7531, 0.7484], ["O", 0.5091, 0.7755, 0.24], ["O", 0.0848, 0.7852, 0.3487], ["Be", 0.7091, 0.5627, 0.9306], ["O", 0.4678, 0.1261, 0.8019], ["Be", 0.5359, 0.5737, 0.0855], ["O", 0.9439, 0.449, 0.4864], ["Be", 0.1465, 0.1174, 0.7182], ["O", 0.8416, 0.3944, 0.2393], ["Be", 0.3828, 0.1096, 0.7005], ["Al", 0.3259, 0.4211, 0.2171], ["Be", 0.3547, 0.2968, 0.05], ["O", 0.5904, 0.1229, 0.462], ["O", 0.4003, 0.3665, 0.7686], ["O", 0.8246, 0.5061, 0.9916], ["O", 0.8303, 0.2497, 0.026], ["Al", 0.5689, 0.4737, 0.2668], ["O", 0.3689, 0.3626, 0.5531], ["O", 0.7082, 0.7014, 0.921], ["O", 0.3814, 0.5637, 0.6382], ["O", 0.8273, 0.5874, 0.3331], ["O", 0.3094, 0.7214, 0.3581], ["Be", 0.847, 0.1852, 0.6801], ["O", 0.3024, 0.2274, 0.9482], ["Be", 0.1461, 0.9682, 0.1397], ["O", 0.3929, 0.0867, 0.3642], ["Al", 0.2731, 0.4911, 0.5303], ["O", 0.5781, 0.1116, 0.1624], ["Be", 0.4587, 0.4163, 0.6419], ["O", 0.5977, 0.3228, 0.2544], ["Al", 0.2811, 0.155, 0.2924], ["Al", 0.8483, 0.1611, 0.1608], ["Al", 0.5863, 0.8258, 0.3626], ["O", 0.9926, 0.5673, 0.7023], ["O", 0.4975, 0.3016, 0.0308], ["O", 0.9884, 0.3466, 0.8343], ["Al", 0.0, 0.5815, 0.5467], ["Be", 0.4743, 0.8193, 0.8084], ["O", 0.9346, 0.6285, 0.1237], ["Be", 0.4426, 0.6763, 0.6788], ["Be", 0.836, 0.7302, 0.389], ["Be", 0.1786, 0.694, 0.3966], ["O", 0.63, 0.8863, 0.058], ["Al", 0.9559, 0.0393, 0.5731], ["Be", 0.7453, 0.2158, 0.9172], ["O", 0.0362, 0.9061, 0.8607], ["Be", 0.6316, 0.4122, 0.4948], ["Be", 0.079, 0.4471, 0.7733], ["Be", 0.0869, 0.0081, 0.9199], ["O", 0.7531, 0.5482, 0.7767], ["O", 0.7408, 0.3476, 0.4461]]}, "run_times": ["r²SCAN and HSE06 on the channel's crystal in our DFT code (8 atoms): 26 s on 16 vCPUs (Intel Xeon).", "melt, quench and vibrations of the glass with PET-MAD, 6 runs (147 atoms): 2,526 to 6,368 s each on 4 vCPUs (AMD EPYC).", "r²SCAN relaxation of the glass in our DFT code, 6 runs (147 atoms): 114 to 233 s each on 16 vCPUs (AMD EPYC).", "levels of the glass in our DFT code, once with HSE06 and twice with dielectric-dependent PBE0, 6 runs (147 atoms): 139 to 283 s each on 16 vCPUs (AMD EPYC, Intel Xeon).", "melt and quench of the insulator on the channel with PET-MAD, 10 runs (272 atoms): 1,223 to 3,339 s each on 16 vCPUs (AMD EPYC, Intel Xeon).", "r²SCAN relaxation of the stack in our DFT code, 10 runs (272 atoms): 116 to 390 s each on 16 vCPUs (AMD EPYC, Intel Xeon)."]}